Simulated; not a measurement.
{"formula": "NiClF3", "space_group": "P1", "property": "effective masses", "method": {"name": "r²SCAN+U+rVV10 without spin–orbit coupling or phonons, as the bare bands' conductivity masses, averaged over each edge's carriers at 300 K", "program": "The DFT code and BoltzTraP2 26.3.1"}, "notes": ["A carrier's mass is the harmonic mean over directions.", "The distance to the next band is the least at one k-point, among the states within 0.1 eV of the edge.", "The moments are held in their order, which a real crystal may have lost at 300 K. Another order, even of nearly the same energy, can halve or double a heavy mass.", "Values are capped at 50 mₑ. A heavier mass is only rough, and the interpolation's noise can make it far too light.", "These masses can depend strongly on the U, and with the same U two codes differed by a quarter in one of our tests. Real carriers in such a crystal may hop as small polarons, which are left out.", "The remaining notes are on the crystal's structure and ground state.", "In our tests on five chlorides and bromides, the gap in r²SCAN with a U was up to 1.5 eV too narrow. We have tested no fluoride, whose gap may be several eV too narrow.", "r²SCAN+U+rVV10 can choose the wrong magnetic order, or give one to a crystal that really has none."], "caution": "Some of these results are doubtful; see the notes after them.", "structure": {"cell": {"a": 5.021, "b": 5.067, "c": 7.253, "alpha": 83.2, "beta": 81.82, "gamma": 61.09}, "sites": [["Ni", "1a", 0, 0, 0], ["Ni", "1a", 0.329, 0.336, 0.0026], ["Cl", "1a", 0.623, 0.5278, 0.4192], ["Cl", "1a", 0.6526, 0.7855, 0.5861], ["F", "1a", -0.0066, 0.681, 0.1395], ["F", "1a", 0.0417, 0.2983, 0.8575], ["F", "1a", 0.2634, 0.0127, 0.1428], ["F", "1a", 0.3406, 0.6674, 0.852], ["F", "1a", 0.6375, 0.2849, 0.158], ["F", "1a", 0.7077, 0.0335, 0.8592]], "relaxed_in": "r²SCAN+U+rVV10 (U = 2.4 eV on Ni)", "starting_structure": "a calculated one from the Alexandria database"}, "values": {"electron_mass_mₑ": 17, "electron_masses_by_direction_mₑ": {"at 15° from b": 9.7, "at 5° from [10−1]": 18, "at 24° from [1−11]": "over 50"}, "electron_mass_within_layers_mₑ": 16, "electron_density_of_states_mass_mₑ": 12, "effective_density_of_conduction_states_at_300_K_per_cm3": 1e+21, "distance_to_the_next_conduction_band_of_its_spin_eV": 0.72, "hole_mass_mₑ": 11, "hole_masses_by_direction_mₑ": {"at 15° from the normal to the ab plane": 6.0, "at 18° from b": 12, "at 12° from the normal to the bc plane": 41}, "hole_mass_within_layers_mₑ": 17, "hole_density_of_states_mass_mₑ": 12, "effective_density_of_valence_states_at_300_K_per_cm3": 1e+21, "distance_to_the_next_valence_band_of_its_spin_eV": 0.05}, "ground_state": {"method": "r²SCAN+U+rVV10", "program": "dft", "energy_above_hull_meV_per_atom": 124, "magnetic_order": "antiferromagnetic"}, "notes_on_the_results": {"notes": ["Electrons: 9.72 mₑ at 15° from b, 17.8 at 5° from [10−1] and 50 at 24° from [1−11], with a harmonic mean of 16.8. Within the layers the mass runs from 10.1 mₑ at 4° from b to 33.9 at 7° from the normal to the bc plane, with a harmonic mean of 15.5. Their density-of-states mass, with all bands and valleys, is 11.8 mₑ. At the edge's own wavevector, the next band of its spin lies 0.80 eV higher. Among the states within 0.1 eV of the edge, that vertical distance falls to about 0.72 eV.", "The gap of these bands, 0.43 eV, is well under HSE06's, 1.03, but HSE06 can overstate the gaps of such compounds, so either may be the nearer.", "The real crystal may be a metal, without these band edges.", "The magnetic cell is twice as large as the crystal's primitive cell. That folds the bands, so the next band can be the same one, brought from another wavevector."], "on_the_method": {"known_error": "We have no test on magnets or on bands as narrow as its electrons' and holes', whose masses depend strongly on the functional and the U, and whose real carriers often hop as small polarons."}}, "run_times": {"this_property": ["r²SCAN+U+rVV10 single point with band energies, 5 runs (20 atoms, 120 k-points, spin-polarised): from 36 s (bands at 1 k-point) to 2.3 min (bands at 320 k-points) on 16 vCPUs (Intel Xeon), summing to 9.0 min.", "BoltzTraP2, band interpolation and Boltzmann transport (20 atoms, 16 bands, 347 irreducible k-points): 4 s on 4 vCPUs (AMD EPYC).", "Together these used 2.4 vCPU-hours."]}}